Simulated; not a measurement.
{"formula": "Zr3CoAl3Ge2", "space_group": "P-62m", "property": "electric field gradients and quadrupole couplings", "method": {"name": "r²SCAN", "program": "dft", "known_error": "In our tests on 74 crystals, none a known magnet or with a U, 83 quadrupole couplings lay typically 10% from the measured ones, but small ones can be far off, and in four salts with nearly degenerate d orbitals Fe's Mössbauer splittings were mostly 1.6 to 3 times too large."}, "notes": ["The gradients are for atoms at rest. Vzz is the tensor's principal value of largest size. A coupling is the size of eQVzz/h, for the isotope's tabulated quadrupole moment Q (Stone, IAEA, INDC(NDS)-0833, 2021).", "The gradients are those of the magnetic state, whose order, uneven filling of the orbitals or slight distortion can give a site a gradient or an asymmetry that the structure's symmetry forbids. Where it makes a site's atoms differ, the largest is given. An NQR line leaves out the hyperfine field of that order, which would split it.", "The remaining notes are on the crystal's structure and ground state.", "r²SCAN puts the magnetic metals Cr, Fe and Co too low in energy beside many of their compounds, so one that has been made can seem unstable, most of all where that element is among its competing phases.", "r²SCAN can give a metal moments that are too large, or that the real one lacks, and can choose the wrong order."], "caution": "Some of these results are doubtful; see the notes after them.", "values": {"sites": {"Zr": {"Vzz_1e21_V_per_m2": -2.92, "asymmetry": 0.09, "isotope": "91Zr", "quadrupole_coupling_size_MHz": 12.4, "highest_NQR_line_MHz": 3.72}, "Co": {"Vzz_1e21_V_per_m2": 0.16, "asymmetry": 0.0, "isotope": "59Co", "quadrupole_coupling_size_MHz": 1.63, "highest_NQR_line_MHz": 0.348}, "Al": {"Vzz_1e21_V_per_m2": -2.24, "asymmetry": 0.28, "Vzz_axis": "along c", "isotope": "27Al", "quadrupole_coupling_size_MHz": 7.94, "highest_NQR_line_MHz": 2.34}, "Ge": {"Vzz_1e21_V_per_m2": -5.26, "asymmetry": 0.0, "isotope": "73Ge", "quadrupole_coupling_size_MHz": 24.9, "highest_NQR_line_MHz": 4.15}}}, "structure": {"cell": {"a": 6.715, "c": 3.896}, "sites": [["Zr", "3f", 0.3899, 0, 0], ["Co", "1a", 0, 0, 0], ["Al", "3g", 0.766, 0, 0.5], ["Ge", "2d", "1/3", "2/3", 0.5]], "relaxed_in": "r²SCAN", "starting_structure": "a calculated one from the Alexandria database"}, "ground_state": {"method": "r²SCAN", "program": "dft", "energy_above_hull_meV_per_atom": 22, "magnetic_order": "ferromagnetic"}, "notes_on_the_results": {"notes": ["By Löwdin's projections, Al's p orbital along the axis of Vzz holds 0.92 electrons, and the two across it 0.71 each on average. These counts move charge from anions to cations, so they compare only between sites with like neighbours, and to about 0.03 electron. In our tests such counts followed large changes of a gradient, but not always those of about 10%.", "At Zr, Co and Ge, a coarser mesh of k-points may change the gradient by up to a quarter, or by 0.04 × 10²¹ V/m² where it is small."]}, "run_times": {"this_property": ["r²SCAN single point with electric field gradients, 2 runs (9 atoms, spin-polarised): 1.8 min (1,600 k-points) and 2.7 min (3,024 k-points) on 16 vCPUs (Intel Xeon).", "r²SCAN single point (9 atoms, 832 k-points, spin-polarised): 3.1 min on 4 vCPUs (Intel Xeon).", "Together these used 83 vCPU-minutes."]}}